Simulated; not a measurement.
{"formula": "TaCrP", "space_group": "Pnma", "property": "Raman spectrum", "method": {"name": "harmonic modes at Γ, from force constants by displacements in r²SCAN", "program": "The DFT code, with our own scripts for the modes and their symmetries", "known_error": "In our tests on 8 metals, half of 23 measured Raman lines were met within 2.1%, but three were 13 to 15% off."}, "notes": ["Only a few kinds of bond are examined in naming a mode's motion, so it may also stretch others.", "The lines' areas aren't calculated.", "Scattering by magnons is left out.", "The k-points can move a metal's low modes far: in our tests a denser mesh raised one by half in one metal, and made a large imaginary one real in another.", "The values leave out spin–orbit coupling.", "The remaining notes are on the crystal's structure and ground state.", "r²SCAN can give a metal moments that are too large, or that the real one lacks, and can choose the wrong order."], "caution": "Some of these results are doubtful; see the notes after them.", "structure": {"cell": {"a": 6.244, "b": 3.512, "c": 7.36}, "sites": [["Ta", "4c", 0.03, 0.25, 0.1719], ["Cr", "4c", 0.1435, 0.25, 0.5614], ["P", "4c", 0.2695, 0.25, 0.8688]], "relaxed_in": "r²SCAN", "starting_structure": "a calculated one from the Materials Project"}, "values": {"lines_allowed_by_symmetry": 18, "strongest_line_cm-1": null, "strongest_line_percent_of_area": null, "strongest_line_efficiency_1e-9_per_cm_per_sr": null, "total_efficiency_1e-9_per_cm_per_sr": null, "lines": [{"frequency_cm-1": 112, "symmetry": "Ag", "kinetic_energy_and_motion": "Ta 94%"}, {"frequency_cm-1": 118, "symmetry": "B1g", "kinetic_energy_and_motion": "Ta 95%"}, {"frequency_cm-1": 131, "symmetry": "B2g", "kinetic_energy_and_motion": "Ta 96%"}, {"frequency_cm-1": 136, "symmetry": "Ag", "kinetic_energy_and_motion": "Ta 93%"}, {"frequency_cm-1": 137, "symmetry": "B3g", "kinetic_energy_and_motion": "Ta 100%"}, {"frequency_cm-1": 143, "symmetry": "B2g", "kinetic_energy_and_motion": "Ta 99%"}, {"frequency_cm-1": 238, "symmetry": "Ag", "kinetic_energy_and_motion": "Cr 69%, P 26%"}, {"frequency_cm-1": 248, "symmetry": "B1g", "kinetic_energy_and_motion": "Cr 80%, P 19%"}, {"frequency_cm-1": 251, "symmetry": "B3g", "kinetic_energy_and_motion": "Cr 76%, P 24%"}, {"frequency_cm-1": 282, "symmetry": "Ag", "kinetic_energy_and_motion": "Cr 73%, P 23%"}, {"frequency_cm-1": 284, "symmetry": "B2g", "kinetic_energy_and_motion": "Cr 83%, P 16%"}, {"frequency_cm-1": 310, "symmetry": "B2g", "kinetic_energy_and_motion": "Cr 86%"}, {"frequency_cm-1": 364, "symmetry": "Ag", "kinetic_energy_and_motion": "P 73%, Cr 23%; stretches Cr–P"}, {"frequency_cm-1": 368, "symmetry": "B2g", "kinetic_energy_and_motion": "P 82%, Cr 16%; stretches Cr–P"}, {"frequency_cm-1": 394, "symmetry": "B2g", "kinetic_energy_and_motion": "P 86%; stretches Cr–P"}, {"frequency_cm-1": 421, "symmetry": "B1g", "kinetic_energy_and_motion": "P 76%, Cr 20%; stretches Cr–P"}, {"frequency_cm-1": 422, "symmetry": "B3g", "kinetic_energy_and_motion": "P 76%, Cr 24%; stretches Cr–P"}, {"frequency_cm-1": 424, "symmetry": "Ag", "kinetic_energy_and_motion": "P 68%, Cr 32%; stretches Cr–P"}], "optical_modes_by_where_symmetry_allows_them": {"Raman": "6Ag + 3B1g + 6B2g + 3B3g", "infrared": "5B1u + 2B2u + 5B3u", "neither Raman nor infrared": "3Au"}}, "ground_state": {"method": "r²SCAN", "program": "dft", "energy_above_hull_meV_per_atom": 0, "magnetic_order": "ferromagnetic"}, "notes_on_the_results": {"notes": ["In r²SCAN the crystal has no gap, so any laser would be in resonance.", "A separate calculation of its harmonic spectrum, by frozen waves, found no imaginary mode at its own wavevectors."]}, "run_times": {"this_property": ["r²SCAN finite-difference Γ-point phonons with their ground state (12 atoms, 540 k-points, spin-polarised): 13 min on 16 vCPUs (AMD EPYC)."]}}